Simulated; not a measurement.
{"formula": "Sc2AsSe", "space_group": "P6_3/mmc", "property": "barrier to an atom's migration", "of": {"atom": "Se", "mechanism": "interstitial", "path": "the easiest"}, "method": {"name": "r²SCAN in a supercell, on paths from nudged elastic bands in the learned potential PET-MAD", "program": "The DFT code, with UPET 0.3.1 and ASE 3.30 for the paths", "known_error": ""}, "notes": ["The barrier is the least energy, above the lowest form of one isolated interstitial, at which the hops that were found join into an endless path. The energy to make the interstitial, its binding to other defects, and zero-point motion are left out.", "The supercell has 72 atoms and repeats every 11.5 Å, with the crystal's lattice held. The interstitial is neutral, since the crystal is a metal.", "The potential's own figures and the hops' lengths come from structures that the learned potential PET-MAD relaxed and DFT didn't. The potential was trained on r²SCAN.", "Within one search, any second potential only recalculates the energies, with no atom moved, and its figures aren't given here.", "The search follows a limited number of forms and hops, and can miss a lower path.", "Fixed settings of the search for hops, unless a run says otherwise: BFGS relaxes the defect's forms to 0.015 eV/Å or for 150 steps, whichever comes first. Each hop is first relaxed halfway along, in up to 5 of the roomiest ways past the atoms in between. Only hops that may bear on a barrier, and a few more, get a band, by one of those ways. Another way gets one only if its middle lies below that band's top, so a lower way can be missed. A band starts with 5 to 9 images between its ends, and has springs of 1 eV/Å² and the improved tangent. FIRE moves it to 0.3 eV/Å or for 25 steps, and then, with its top image climbing and looser limits for the others, to 0.04 eV/Å or for 80 steps. A band that passes a resting place is split there. A top image that hasn't settled is then moved on its own, by BFGS. A hop is given up if its ends relax to other places, if over 0.12 eV/Å is left on its top image, or if an atom jumps over 2.2 Å between images. In a larger cell BFGS relaxes each form and saddle to 0.01 eV/Å or for 110 steps, with a saddle kept from moving along its unstable mode, or along its band if none is found. It counts as lost there if its fastest atom's distance to one of its 4 nearest neighbours changes by over 0.3 Å. Any band still running 120 minutes into the search is stopped, and so is any relaxation at 180 minutes.", "Fixed settings of the denser bands in PET-MAD: up to 12 hops that still have no saddle, and may decide the easiest path or the barrier that was asked for, get such bands from two starts, and keep the lower. Those have 7 to 35 images between their ends, whatever number the run has set, and springs of 5 eV/Å². FIRE moves them whole for up to 250 steps, and only then do their top images climb, by BFGS. They are given up 220 minutes into the search, and in this potential the search's other two limits on time are 180 minutes longer than usual.", "Fixed settings of DFT's correction of a hop: it takes up to 10 quasi-Newton steps, which start from the potential's force constants and move no atom over 0.2 Å. They end once the next is predicted to change the energy by under 0.02 eV, or 0.06 after the last that is allowed, and that change is added. A saddle whose first forces reach 0.15 eV/Å (rms) is also tested by a step off it, if any step is left."], "caution": "Some of these results are doubtful; see the notes after them.", "values": {"barrier_eV": 0.56, "path_crosses_the_crystal": "in the ab plane", "hops_calculated_in_DFT": [{"between": "form A and form C", "atoms_move_by_Å": [1.22, 1.07], "saddle_above_the_lowest_form_eV": 0.56}, {"between": "form B and form C", "atoms_move_by_Å": [2.27, 1.22], "saddle_above_the_lowest_form_eV": 0.61}], "energy_above_the_lowest_form_eV": {"form A": 0.0, "form C": 0.49}, "neighbours_of_the_atom_that_moves_farthest": {"at_the_limiting_saddle": "4 Sc at 2.55 to 2.77 Å, 4 As at 3.55 to 4.12 Å, 1 Se at 2.45 Å and 2 more Se at 3.02 to 3.36 Å", "nearest_other_atom_there": "Se at 3.64 Å", "nearest_Sc_there_had_they_not_moved": "2.39 to 2.82 Å", "nearest_Sc_when_it_is_on_its_lattice_site": "6 at 2.82 Å"}, "by_the_learned_potential_alone": {"barrier_without_size_correction_eV": null, "energies_along_the_limiting_hop_without_size_correction_eV": [0.0, 0.03, 0.11, 0.25, 0.51, 0.7, 0.64], "limiting_hop_bows_by_Å": 0.0}}, "structure": {"cell": {"a": 3.843, "c": 12.899}, "sites": [["Sc", "4f", "1/3", "2/3", 0.6156], ["As", "2a", 0, 0, 0], ["Se", "2c", "1/3", "2/3", 0.25]], "relaxed_in": "r²SCAN", "starting_structure": "a calculated one from the Alexandria database"}, "ground_state": {"method": "r²SCAN", "program": "dft", "energy_above_hull_meV_per_atom": 0, "magnetic_order": "none"}, "notes_on_the_results": {"notes": ["As the potential relaxes it in this supercell, without DFT, the interstitial can rest in several forms. Form A is at (0.00, 0.00, 0.25), with 6 Sc at 2.73 Å, 2 As at 3.30 Å and 3 Se at 2.73 Å. Form B, which is 0.45 eV higher, is at (0.06, 0.13, 0.08), with 1 As at 2.32 Å and 3 Sc at 2.51 to 2.66 Å (1 atom of As has moved 1.2 Å). Form C, which is 0.66 eV higher, is a pair of Se atoms 2.37 Å apart, in place of one on a site of Se.", "For the lowest interstitial and the other form, DFT's energy is that of a structure which the potential relaxed and DFT didn't, since DFT's forces on it were already small.", "The barrier isn't corrected for the strain between the defect and its periodic copies, which is often worth 0.1 eV. The potential's correction, from a cell of 216 atoms (17.3 Å), wasn't applied, since not every form and saddle could be followed into that cell.", "On the potential's interstitial and saddle, r²SCAN found forces of 0.07 eV/Å (rms). Relaxing the saddle in r²SCAN moved atoms by up to 0.07 Å. That took 1 step for the saddle.", "Of 9 candidate hops, the potential has a finished band for 4. The search dropped 5 of the 9 beforehand, for lying over about 5 eV halfway or for sliding to another resting place. With no correction for the cell's size, it has the limiting hop's top at 0.70 eV. The lowest hops that this calculation left to the potential are one from form A to form B, of 2.21 Å, with its top at 0.77 eV; one from form B to form B, of 2.27 Å, at 1.56 eV by a path that bows 3.6 Å.", "Joining hops into one network in all three directions takes 1.38 eV, by a calculation that rests partly on structures which only the potential relaxed. As the potential relaxes it, the path of the 1.38 eV hop bows 3.6 Å, so there may be other ways between its ends, which weren't followed.", "The potential's own barrier has no value, since the interstitial's forms shift against each other by 0.18 eV between supercells of 72 and 216 atoms. Taken as they stand, its energies give 0.70 eV in this supercell."]}, "run_times": {"this_property": ["The learned potential PET-MAD, relaxations and nudged elastic bands for an interstitial's hops, then single points of the smaller cell in PET-OMat (73 atoms, at least 4 paths, minima and saddles relaxed again with 217 atoms): 80 min on 16 vCPUs (AMD EPYC).", "The learned potential PET-MAD, finite-difference Hessian to precondition DFT's steps, 4 runs (73 atoms): 63 to 88 s each on 4 vCPUs (AMD EPYC), summing to 5.3 min.", "r²SCAN single point, 6 runs (73 atoms, 4×4×4 k-mesh): 85 s to 3.2 min each on 16 vCPUs (AMD EPYC), summing to 13 min.", "Together these used 25 vCPU-hours."]}}